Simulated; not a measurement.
{"formula": "GaSnAsO6", "space_group": "P-31c", "property": "effective masses", "method": {"name": "r²SCAN without spin–orbit coupling or phonons, as the bare bands' conductivity masses, averaged over each edge's carriers at 300 K", "program": "The DFT code and BoltzTraP2 26.3.1", "known_error": "We have no test on bands as narrow as its holes', whose masses depend strongly on the functional, and whose real carriers often hop as small polarons, while in our tests the electrons' masses of 12 semiconductors were 8% off HSE06's."}, "notes": ["A carrier's mass is the harmonic mean over directions.", "The distance to the next band is the least at one k-point, among the states within 0.1 eV of the edge.", "The remaining notes are on the crystal's structure and ground state.", "The gap of an oxide of Zn, Cd, In or tetravalent Sn in r²SCAN is often half the real one."], "structure": {"cell": {"a": 4.902, "c": 8.804}, "sites": [["Ga", "2c", "1/3", "2/3", 0.25], ["Sn", "2b", 0, 0, 0], ["As", "2d", "2/3", "1/3", 0.25], ["O", "12i", 0.0189, 0.3615, 0.6336]], "relaxed_in": "r²SCAN", "starting_structure": "a calculated one from the Alexandria database"}, "values": {"electron_mass_mₑ": 0.24, "electron_masses_by_direction_mₑ": {"in the ab plane": 0.24, "along c": 0.23}, "electron_density_of_states_mass_mₑ": 0.23, "effective_density_of_conduction_states_at_300_K_per_cm3": 2.8e+18, "conduction_bottom_at": "Γ", "distance_to_the_next_conduction_band_eV": 2.86, "hole_mass_mₑ": 4.5, "hole_masses_by_direction_mₑ": {"in the ab plane": 12, "along c": 2.0}, "hole_density_of_states_mass_mₑ": 12, "effective_density_of_valence_states_at_300_K_per_cm3": 1e+21, "valence_top_at": "M", "distance_to_the_next_valence_band_eV": 0.0}, "ground_state": {"method": "r²SCAN", "program": "dft", "energy_above_hull_meV_per_atom": 31, "magnetic_order": "none"}, "run_times": {"this_property": ["r²SCAN single point with band energies, 2 runs (18 atoms, 75 k-points): 15 s (bands at 50 k-points) and 15 s (bands at 46 k-points) on 4 vCPUs (AMD EPYC).", "r²SCAN single point with band energies, 4 runs (18 atoms, 75 k-points): from 11 s (bands at 276 k-points) to 19 s (bands at 320 k-points) on 16 vCPUs (AMD EPYC), summing to 57 s.", "BoltzTraP2, band interpolation and Boltzmann transport (18 atoms, 6 bands, 601 irreducible k-points): 52 s on 4 vCPUs (AMD EPYC).", "Together these used 21 vCPU-minutes."]}}